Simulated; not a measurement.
{"formula": "LiInS2", "space_group": "Pna2_1", "property": "relaxed structure and ground state", "method": {"name": "RPBE", "program": "dft", "in_general": "The crystal is relaxed with density functional theory in a plane-wave PAW code, using RPBE, a GGA functional, with spin. DFT starts from a learned potential's guess (PET-MAD or PET-OMat) where that lies near the starting structure, and from the starting structure too where the guess goes far. A few collinear magnetic orders are tried wherever a moment survives, and the relaxation keeps the starting symmetry unless such an order lowers it. All this is at 0 K, for perfectly ordered crystals, without zero-point energy, spin–orbit coupling, a Hubbard U or long-range dispersion forces."}, "values": {"volume_Å3_per_atom": 24.48, "density_g_per_cm3": 3.15, "formation_energy_eV_per_atom": -0.923, "band_gap_eV": 2.25, "least_direct_gap_eV": 2.25, "magnetic_order": "none"}, "structure": {"cell": {"a": 7.082, "b": 8.286, "c": 6.674}, "sites": [["Li", "4a", 0.0861, 0.1245, 0], ["In", "4a", 0.0797, 0.6258, 0.0015], ["S", "4a", 0.0793, 0.6265, 0.3796], ["S", "4a", 0.085, 0.1244, 0.3769]], "relaxed_in": "RPBE", "starting_structure": "a measured one from the Crystallography Open Database", "before_relaxation": {"space_group": "Pna2_1", "cell": {"a": 6.887, "b": 8.05, "c": 6.474}, "sites": [["Li", "4a", 0.0912, 0.1121, 0], ["In", "4a", 0.0805, 0.6256, 0.0119], ["S", "4a", 0.0802, 0.6296, 0.3923], ["S", "4a", 0.0842, 0.1263, 0.3862]]}}, "measured": ["Measured at an unlisted temperature: a = 6.887 Å, b = 8.050 Å and c = 6.474 Å (Doklady Akademii Nauk SSSR 280, 398, 1985; COD 1508502). The relaxed volume is 9.1% larger. In the measured cell, the relaxed fractional coordinates put every atom within 0.12 Å of its measured place."], "notes_on_the_results": {"notes": ["Relaxed LiInS₂: space group Pna2_1, 16 atoms in the primitive cell, 24.48 Å³ per atom, 3.15 g/cm³", "Neighbours: Li has 4 S at 2.50 to 2.53 Å [LiS₄ tetrahedron]. In has 4 S (1 at 2.51 and 3 at 2.52 Å) [InS₄ tetrahedron]. S1 has 2 Li at 2.50 and 2.51 Å and 2 In at 2.51 and 2.52 Å. S2 has 2 Li at 2.52 and 2.53 Å and 2 In at 2.52 Å.", "Formation energy: −0.923 eV per atom, from bcc Li (space group Im-3m), tetragonal In (space group I4/mmm) and orthorhombic S₈ (space group Fddd).", "Magnetism: no moments survive from a start with parallel spins.", "Band gap (RPBE): 2.25 eV, direct, at Γ."]}, "run_times": {"this_calculation": ["RPBE single point, 2 runs (16 atoms): 12 s (96 k-points) and 32 s (36 k-points, spin-polarised) on 4 vCPUs.", "RPBE relaxation (16 atoms, 36 k-points, 6 steps): 14 s on 4 vCPUs (AMD EPYC).", "RPBE single point with band energies (16 atoms, 36 k-points, bands at 72 k-points): 10 s on 16 vCPUs (AMD EPYC).", "RPBE single point with band energies (16 atoms, 36 k-points, bands at 5 k-points): 19 s on 4 vCPUs (Intel Xeon).", "Together these used 7.8 vCPU-minutes."]}}